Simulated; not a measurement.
{"formula": "CsHg2VCl8", "space_group": "P-1", "property": "altermagnetism and spin splitting", "method": {"name": "r²SCAN+rVV10", "program": "dft", "known_error": "Its classing of a given order agreed with a second analysis for all 137 antiferromagnets in our tests, so it is as sure as the calculated order and structure."}, "notes": ["In the calculated order, spins are opposed in all of the V–V pairs at 6.39 Å and in none at 6.76 Å. The real crystal's pattern can be another.", "The values leave out spin–orbit coupling.", "The remaining notes are on the crystal's structure and ground state.", "Without a U, the gap in r²SCAN+rVV10 of a compound with moments on an open d shell can be several times too narrow.", "r²SCAN+rVV10 can choose the wrong magnetic order, or give one to a crystal that really has none."], "caution": "The crystal's structure or ground state is in some doubt; see the notes after the results.", "values": {"is_altermagnet": false, "largest_spin_moment_within_a_sphere_μB": 1.69}, "structure": {"cell": {"a": 6.389, "b": 6.755, "c": 8.061, "alpha": 79.4, "beta": 83.34, "gamma": 86.97}, "sites": [["Cs", "1a", 0, 0, 0], ["Hg", "2i", 0.5018, 0.5318, 0.2354], ["V", "1g", 0, 0.5, 0.5], ["Cl", "2i", 0.0736, 0.5455, 0.7735], ["Cl", "2i", 0.1825, 0.7896, 0.3773], ["Cl", "2i", 0.3246, 0.2948, 0.4769], ["Cl", "2i", 0.4724, 0.2347, 1.0358]], "relaxed_in": "r²SCAN+rVV10", "starting_structure": "a calculated one from the Alexandria database"}, "ground_state": {"method": "r²SCAN+rVV10", "program": "dft", "energy_above_hull_meV_per_atom": 39, "magnetic_order": "antiferromagnetic"}, "notes_on_the_results": {"notes": ["It isn't an altermagnet, since a translation takes one spin's atoms to the other's, which makes the two spins' bands the same at every k-point. None of the orders that were searched is one.", "The remaining notes are on the crystal's structure and ground state.", "The crystal's relaxation moved far from the starting structure."]}}